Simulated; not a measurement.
{"formula": "Zr3Ga", "space_group": "Pm-3n", "property": "magnetic ground state among collinear orders", "method": {"name": "r²SCAN", "program": "dft", "known_error": "On metals with no moment on V to Ni or in an f shell in our tests, it told rightly whether a magnet has a net moment or is an antiferromagnet in 4 of 7, gave moments to 7 of 18 that have no magnetic order, and made weak magnets' moments several times too large. Its competing phases and elements may have used any of our builds. Put on one zero, their energies agreed within 0.13 meV per atom in nine of ten, but about one magnetic run in fifty ended in another state."}, "notes": ["The moments are spins alone, and a site's is that within a sphere whose radius is about 0.4 of its atom's shortest bond.", "The polarisation is averaged over about 0.1 eV."], "caution": "Some of these results are doubtful; see the notes after them.", "values": {"magnetic_order": "ferromagnetic", "kind_of_order_is_decided_in_this_method": false, "net_moment_μB_per_formula_unit": 0.26, "magnetisation_T": 0.037, "site_moments_μB": {"Zr": 0.04}, "spin_polarisation_at_fermi_level_percent": 34}, "structure": {"cell": {"a": 5.5}, "sites": [["Zr", "6c", 0.25, 0, 0.5], ["Ga", "2a", 0, 0, 0]], "relaxed_in": "r²SCAN", "starting_structure": "a calculated one from the Alexandria database"}, "ground_state": {"method": "r²SCAN", "program": "dft", "energy_above_hull_meV_per_atom": 73}, "notes_on_the_results": {"notes": ["Another structure of this formula, one from the Materials Project in space group Pm-3m, lies 26 meV per atom below the crystal.", "The magnetic order is undecided, since a rougher run with opposed spins, which are slight within the atomic spheres, ended near or below parallel spins and wasn't followed up. The values are for the lowest of the other states. DFT often gives a metal weak moments that the real one lacks, so this one's may not be real.", "No state is clearly lower than this one, of those found from seven collinear starts. One rougher run, whose opposed spins are slight within the atomic spheres, ended 0.1 meV per Zr below parallel spins, and isn't counted among the other states."]}}